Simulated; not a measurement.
{"formula": "KGa(SeO3)2", "space_group": "Pnma", "property": "elastic stiffness", "method": {"name": "r²SCAN, from the stresses under strains of about 1% with the atoms relaxed, at 0 K", "program": "dft", "known_error": "In our tests of r²SCAN on semiconductors and insulators without moments, the bulk modulus was typically 6% from the measured one (167 crystals), and the shear modulus 4%, mostly too high (57)."}, "notes": ["The constants are the independent ones, in Voigt's notation, with x along a and y in the plane of a and b.", "The first three moduli are a polycrystal's, as Hill's means of Reuss's and Voigt's bounds, and they give the sound speeds and the Debye temperature. The hydrostatic bulk modulus is a single crystal's, in the limit of zero pressure. The minimum conductivity is Cahill's estimate of what vibrations alone would carry in the same solid fully disordered, at high temperature, and isn't the crystal's.", "An elastically stable crystal can still have unstable vibrations.", "The remaining notes are on the crystal's structure and ground state.", "The gap in r²SCAN is typically 20 to 30% too narrow, by our tests."], "values": {"bulk_modulus_GPa": 45.3, "shear_modulus_GPa": 30.3, "young_modulus_GPa": 74.3, "poisson_ratio": 0.23, "elastically_stable": true, "elastic_constants_GPa": {"C11": 68.0, "C12": 30.8, "C13": 25.7, "C22": 186, "C23": 27.4, "C33": 45.9, "C44": 28.0, "C55": 36.5, "C66": 31.7}, "density_g_per_cm3": 4.1, "hydrostatic_bulk_modulus_GPa": 38.7, "bulk_modulus_bounds_GPa": [38.7, 51.9], "shear_modulus_bounds_GPa": [27.0, 33.6], "universal_anisotropy_index": 1.6, "bulk_over_shear_modulus": 1.5, "young_moduli_along_x_y_z_GPa": [52.2, 165, 34.7], "linear_compressibilities_along_x_y_z_per_TPa": [7.73, 1.68, 16.5], "longitudinal_sound_speed_km_per_s": 4.57, "transverse_sound_speed_km_per_s": 2.72, "mean_sound_speed_km_per_s": 3.01, "debye_temperature_K": 366, "minimum_lattice_thermal_conductivity_W_per_m_K": 0.93}, "structure": {"cell": {"a": 14.98, "b": 5.343, "c": 7.339}, "sites": [["K", "4c", 0.1111, 0.25, 0.0708], ["Ga", "4c", 0.3722, 0.25, 0.1909], ["Se", "4c", 0.0231, 0.25, 0.6155], ["Se", "4c", 0.2253, 0.25, 0.494], ["O", "4c", 0.3371, 0.25, 0.4488], ["O", "4c", 0.4113, 0.25, 0.93], ["O", "8d", 0.0333, 0.003, 0.7608], ["O", "8d", 0.2208, 0.005, 0.6432]], "relaxed_in": "r²SCAN", "starting_structure": "a measured one from the Crystallography Open Database"}, "ground_state": {"method": "r²SCAN", "program": "dft", "energy_above_hull_meV_per_atom": 0, "magnetic_order": "none"}, "run_times": {"this_property": ["r²SCAN relaxation in a fixed cell for the elastic constants, 7 runs (40 atoms, 32 k-points): from 30 s (3 steps) to 70 s (6 steps) on 16 vCPUs (Intel Xeon), summing to 6.0 min."]}}